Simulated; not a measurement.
{"material": "amorphous Si₆₈N₂₄O₈ at 2.502 g/cm³", "family": "covalent amorphous films", "design": {"base": "Si", "second": "N", "second_percent": 24, "third": "O", "third_percent": 8, "fourth": null, "fourth_percent": 0, "packing": 97}, "nominal_atomic_percent": {"N": 24.0, "O": 8.0, "Si": 68.0}, "method": "One cell of this glass, which learned potentials quenched from the melt and DFT then relaxed. One cell's values scatter about the glass's. Springs hindered gas molecules from forming while it was hot, and where there is Si they also hinder any O from bonding to C or H. The density is an input. So fast a quench leaves far more dangling bonds than a real film has, and the composition may really crystallise or unmix. VASP then calculated the cells in r²SCAN+rVV10 at one k-point, without spin. A cell counts as relaxed if no force is over 0.15 eV/Å. A learned potential proposes how the ions follow a strain or a field, and directions in which it slides are pinned. That can leave one cell's modulus a fifth too high. The moduli are Voigt's averages, an upper bound. Neighbours are counted within 0.4 Å of the sum of their covalent radii but not across four-membered rings, and their means are over the atoms other than hydrogen. The mean bond length averages each kind of bond's median, and leaves out bonds to hydrogen. The formation energy is from the elements' crystals and molecules, whose runs had their own cutoff and k-meshes, with no correction. The electrons' responses are plain r²SCAN's. The spectrum is of independent electrons on a finer mesh, with the empty bands raised by HSE06's shift. The index is at 633 nm, from ε∞ in a finite field, with that spectrum's dispersion. A defect's absorption can pull a cell's index below √ε∞.", "check_against_measurements": {"summary": "Against measurements on deposited films, at their measured densities, this method's mean error, and its root-mean-square error in a change, were: Young's modulus 15% high and 31% (9 cases, and 4 with no value); index 31% high and 76% (10 cases, and 7 with no value); dielectric constant κ 4% low and 23% (13 cases, and 1 with no value). Over amorphous materials of all sorts, they were 1% high and 2% for 50 bond lengths, and 1% high and 13% for 53 coordination numbers. The index did no better than predicting no change. No formation energy or thermal conductivity was compared.", "properties": {"Young's modulus": {"bar": "missed, with an error in a change of 31%, against a bar of 22% and 143% for predicting no change", "least_change_taken_as_resolved": "37%"}, "dielectric constant κ": {"bar": "missed, with an error in a change of 23%, against a bar of 15% and 40% for predicting no change", "least_change_taken_as_resolved": "27%"}, "mean bond length": {"bar": "missed, with an error in a change of 2.7% among films, against a bar of 2% and 22% for predicting no change", "least_change_taken_as_resolved": "4%"}, "mean coordination number": {"bar": "missed, with an error in a change of 13% (15% among films), against a bar of 10% and 69% for predicting no change", "least_change_taken_as_resolved": "17%"}}, "failed": {"refractive index": "an error in a change of 76%, against a bar of 3.5% and 18% for predicting no change"}}, "atoms_in_the_cell": {"N": 24, "O": 8, "Si": 68}, "density_g_per_cm3": 2.502, "youngs_modulus_gpa": 131.676, "mean_coordination": 3.62, "mean_bond_length_angstrom": 2.068, "formation_energy_ev_per_atom": -0.581, "pressure_gpa": -0.96, "bulk_modulus_gpa": 89.078, "shear_modulus_gpa": 52.518, "failures": [], "structure_from_the_learned_potential": {"cubic_cell_side_angstrom": 11.636, "positions_angstrom": {"N": [[2.628, 4.938, 0.703], [5.825, 8.179, 0.633], [3.704, 4.351, 4.687], [8.294, 4.993, 8.092], [5.559, 5.111, 8.695], [5.059, 6.038, 2.314], [9.61, 7.648, 7.91], [4.38, 7.006, 5.136], [1.188, 5.345, 7.637], [9.79, 4.128, 0.084], [7.362, 2.109, 8.314], [1.473, 6.749, 10.205], [6.53, 10.649, 2.097], [9.061, 8.112, 5.192], [7.722, 6.223, 0.465], [6.234, 5.035, 5.992], [4.58, 3.241, 2.152], [7.359, 3.878, 10.424], [0.769, 4.086, 10.318], [5.282, 5.219, 0.016], [6.918, 7.362, 7.458], [11.586, 7.253, 6.099], [10.651, 5.612, 9.444], [9.927, 2.932, 9.269]], "O": [[11.153, 7.519, 3.475], [3.041, 7.705, 3.086], [10.389, 8.495, 1.225], [2.899, 7.708, 0.489], [3.886, 9.805, 1.724], [1.181, 9.042, 1.97], [0.605, 6.603, 1.207], [5.561, 8.471, 3.267]], "Si": [[5.649, 4.317, 10.233], [6.762, 5.604, 7.549], [9.249, 9.045, 0.187], [10.425, 7.031, 4.855], [9.949, 11.183, 2.849], [0.541, 0.112, 1.855], [9.981, 11.259, 8.16], [7.009, 0.879, 9.585], [3.563, 7.57, 8.154], [2.384, 11.376, 7.591], [1.851, 0.033, 3.967], [9.685, 1.234, 4.482], [6.613, 3.517, 5.222], [10.429, 4.658, 4.899], [10.674, 4.125, 10.294], [0.732, 5.521, 9.291], [8.18, 7.324, 10.784], [5.235, 1.086, 11.138], [10.974, 1.554, 8.99], [4.544, 5.424, 5.784], [0.564, 0.014, 10.955], [9.772, 2.479, 0.796], [1.974, 4.565, 4.753], [8.115, 4.544, 0.235], [5.489, 9.319, 1.88], [7.716, 0.142, 5.206], [3.285, 2.749, 7.992], [1.911, 3.523, 11.527], [8.666, 3.333, 4.17], [8.35, 8.199, 6.841], [11.246, 10.249, 6.466], [5.742, 10.783, 8.218], [3.824, 2.688, 10.274], [4.262, 4.774, 1.349], [3.9, 5.166, 7.995], [1.098, 1.855, 7.417], [4.063, 0.834, 4.46], [7.95, 10.488, 7.182], [11.63, 7.884, 1.987], [6.083, 0.256, 3.296], [0.417, 2.406, 1.501], [5.757, 8.331, 8.435], [2.747, 8.644, 1.802], [1.566, 8.204, 9.182], [6.259, 8.819, 10.671], [9.499, 9.848, 4.87], [0.384, 3.455, 3.61], [0.342, 1.513, 5.089], [6.683, 1.767, 6.739], [4.56, 7.203, 3.474], [1.403, 6.372, 6.183], [3.097, 7.912, 5.958], [2.257, 10.409, 9.795], [5.818, 2.018, 1.682], [4.613, 3.093, 3.922], [7.882, 3.115, 1.996], [4.462, 0.857, 6.875], [8.122, 10.787, 1.313], [11.232, 8.209, 7.51], [8.749, 0.626, 11.207], [8.261, 3.442, 8.967], [1.891, 10.043, 5.698], [1.904, 6.445, 0.212], [10.223, 10.591, 10.383], [9.22, 6.299, 8.883], [4.644, 10.579, 10.366], [0.587, 4.011, 6.587], [6.055, 6.49, 0.911]]}}, "structure_relaxed_by_dft": {"cubic_cell_side_angstrom": 11.636, "positions_angstrom": {"N": [[2.625, 4.943, 0.716], [5.825, 8.174, 0.637], [3.699, 4.352, 4.719], [8.297, 4.975, 8.092], [5.563, 5.108, 8.695], [5.06, 6.048, 2.331], [9.59, 7.646, 7.92], [4.385, 7.032, 5.147], [1.214, 5.38, 7.633], [9.807, 4.14, 0.063], [7.342, 2.089, 8.336], [1.449, 6.762, 10.23], [6.552, 10.653, 2.059], [9.044, 8.041, 5.191], [7.712, 6.223, 0.452], [6.233, 5.05, 5.98], [4.59, 3.24, 2.186], [7.36, 3.876, 10.425], [0.786, 4.098, 10.314], [5.283, 5.208, 0.035], [6.908, 7.344, 7.465], [11.552, 7.203, 6.115], [10.664, 5.585, 9.393], [9.924, 2.914, 9.267]], "O": [[11.192, 7.588, 3.517], [3.055, 7.74, 3.088], [10.396, 8.504, 1.272], [2.909, 7.716, 0.491], [3.908, 9.827, 1.708], [1.199, 9.068, 1.964], [0.618, 6.619, 1.245], [5.571, 8.499, 3.272]], "Si": [[5.653, 4.319, 10.239], [6.768, 5.588, 7.55], [9.301, 9.019, 0.179], [10.426, 6.995, 4.841], [9.925, 11.166, 2.831], [0.519, 0.087, 1.831], [9.969, 11.239, 8.137], [7.004, 0.861, 9.634], [3.555, 7.589, 8.168], [2.374, 11.399, 7.591], [1.848, 0.021, 3.931], [9.675, 1.229, 4.441], [6.609, 3.512, 5.252], [10.455, 4.634, 4.857], [10.691, 4.118, 10.269], [0.746, 5.533, 9.286], [8.217, 7.332, 10.793], [5.211, 1.085, 11.158], [10.977, 1.547, 8.938], [4.545, 5.449, 5.803], [0.53, 0.053, 10.914], [9.766, 2.491, 0.777], [1.959, 4.574, 4.788], [8.125, 4.554, 0.222], [5.507, 9.323, 1.865], [7.697, 0.231, 5.207], [3.296, 2.794, 7.971], [1.921, 3.524, 11.522], [8.657, 3.34, 4.167], [8.341, 8.17, 6.835], [11.195, 10.213, 6.431], [5.81, 10.714, 8.267], [3.834, 2.707, 10.264], [4.263, 4.774, 1.372], [3.894, 5.21, 8.035], [1.095, 1.873, 7.375], [4.061, 0.8, 4.474], [7.942, 10.477, 7.112], [0.018, 7.908, 2.016], [6.085, 0.25, 3.278], [0.408, 2.388, 1.485], [5.764, 8.28, 8.474], [2.764, 8.668, 1.795], [1.55, 8.217, 9.206], [6.256, 8.794, 10.66], [9.451, 9.785, 4.846], [0.417, 3.423, 3.6], [0.335, 1.482, 5.061], [6.615, 1.781, 6.771], [4.569, 7.228, 3.483], [1.42, 6.416, 6.191], [3.118, 7.972, 5.98], [2.234, 10.419, 9.789], [5.821, 2.026, 1.682], [4.595, 3.068, 3.96], [7.885, 3.12, 1.983], [4.465, 0.813, 6.895], [8.148, 10.769, 1.279], [11.219, 8.182, 7.52], [8.771, 0.649, 11.206], [8.255, 3.427, 8.969], [1.864, 10.05, 5.701], [1.903, 6.453, 0.23], [10.208, 10.584, 10.36], [9.214, 6.288, 8.897], [4.638, 10.578, 10.35], [0.552, 4.042, 6.611], [6.054, 6.49, 0.916]]}}, "run_times": ["melt and quenches on learned NEPs in LAMMPS, and an anneal on PET-MAD-S 1.6, 6 runs (100 atoms): 3,524 to 4,497 s each on 4 vCPUs (AMD EPYC).", "r²SCAN+rVV10 relaxation in VASP, 6 runs (100 atoms): 404 to 1,437 s each on 16 vCPUs (AMD EPYC).", "r²SCAN response to a field in VASP, 4 runs (100 atoms): 1,629 to 5,036 s each on 16 vCPUs (AMD EPYC).", "r²SCAN response to a field in VASP (again, by damped steps, as the Born charges had missed their sum rule) (100 atoms): 1,912 s on 16 vCPUs (Intel Xeon).", "r²SCAN+rVV10 force constants in VASP, 4 runs (100 atoms): 609 to 1,153 s each on 16 vCPUs (AMD EPYC, Intel Xeon).", "r²SCAN+rVV10 elastic constants in VASP, 6 runs (100 atoms): 736 to 1,307 s each on 16 vCPUs (AMD EPYC, Intel Xeon).", "HSE06 levels in VASP, 4 runs (100 atoms): 98 to 134 s each on 16 vCPUs (AMD EPYC, Intel Xeon).", "r²SCAN optical spectrum in VASP, 4 runs (100 atoms): 384 to 528 s each on 16 vCPUs (AMD EPYC, Intel Xeon)."]}